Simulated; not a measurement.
{"formula": "C18H48Si4Sn", "space_group": "R3", "property": "spin–orbit splittings at the band edges", "method": {"name": "r²SCAN with spin–orbit coupling", "program": "dft", "known_error": "In our tests on 11 semiconductors with no atom heavier than tellurium, r²SCAN's split-off energies were typically 5% under the measured ones (in Carrier and Wei, arXiv:cond-mat/0403409), while its gaps are usually too narrow, and its spin splittings have had only one test against measurement (Sakano et al., arXiv:1205.3005)."}, "notes": ["The bands, and so the gap, were made self-consistent with spin–orbit coupling, with no atom moved.", "Coordinates of k are in the reciprocal axes of the conventional cell.", "The remaining notes are on the crystal's structure and ground state.", "In a crystal of molecules, the gap in r²SCAN+rVV10 was typically 35 to 45% narrower than by G₀W₀ in our tests."], "values": {"r²SCAN_gap_without_the_coupling_eV": 4.72, "r²SCAN_gap_with_the_coupling_eV": 4.65, "valence_top_at": "near k = (0, 0, 0.88)", "conduction_bottom_at": "Γ", "valence_spin_splitting_meV": 86, "conduction_spin_splitting_meV": 0, "conduction_spin_splitting_coefficient_α_eV_Å": "under 0.05"}, "structure": {"cell": {"a": 14.391, "c": 10.905}, "sites": [["Sn", "3a", 0, 0, 0], ["Si", "3a", 0, 0, 0.2364], ["Si", "9b", 0.1868, 0.0629, 0.9066], ["C", "9b", 0.0098, 0.2636, 0.9716], ["C", "9b", 0.0742, 0.8524, 0.2562], ["C", "9b", 0.1224, 0.7326, 0.5996], ["C", "9b", 0.1368, 0.113, 0.2875], ["C", "9b", 0.1651, 0.1098, 0.4221], ["C", "9b", 0.1714, 0.0375, 0.7366], ["H", "9b", 0.006, 0.8927, 0.4842], ["H", "9b", -0.0063, 0.2648, 0.0693], ["H", "9b", 0.0225, 0.5721, 0.2249], ["H", "9b", 0.0483, 0.1826, 0.7165], ["H", "9b", 0.0196, 0.3366, 0.591], ["H", "9b", 0.0326, 0.4626, 0.6266], ["H", "9b", 0.0604, 0.7726, 0.2804], ["H", "9b", 0.0764, 0.6529, 0.5583], ["H", "9b", 0.0938, 0.8652, 0.1585], ["H", "9b", 0.0889, 0.2342, 0.3066], ["H", "9b", 0.1027, 0.7246, 0.6973], ["H", "9b", 0.1219, 0.0667, 0.695], ["H", "9b", 0.1617, 0.4169, 0.3582], ["H", "9b", 0.1681, 0.0373, 0.4446], ["H", "9b", 0.1549, 0.7324, 0.1103], ["H", "9b", 0.1951, 0.1039, 0.2311]], "relaxed_in": "r²SCAN+rVV10", "starting_structure": "a measured one from the Crystallography Open Database"}, "ground_state": {"method": "r²SCAN+rVV10", "program": "dft", "energy_above_hull_meV_per_atom": 69, "magnetic_order": "none"}, "notes_on_the_results": {"notes": ["Without the coupling, neither edge is a threefold level that lies clear of the other bands, so no split-off energy is given.", "Spins at the valence edge: the next level's spin isn't opposed to the edge's. The edge and the nearest level with an opposed spin lie 86 meV apart, with their spins along [0 0 1]. The edge is a valley away from the k-points at which time reversal makes them meet, so it has no linear coefficient. Of such points the band comes nearest to the edge at the zone-boundary point k = (0.5, 0.5, 0), 34 meV lower, near which its branches part by 2αk, with α of 0.23 eV Å roughly along [3 0 −1], 0.09 roughly along [1 3 −2], and next to nothing at right angles to both.", "Spins at the conduction edge: the band's two branches lie within 1 meV of each other. Near Γ they have no splitting that is linear in k, or one with a coefficient under 0.05 eV Å."]}, "run_times": {"this_property": ["r²SCAN single point, 2 runs (71 atoms): 8 s (3×3×3 k-mesh) and 26 s (4×4×4 k-mesh) on 16 vCPUs.", "r²SCAN single point with band energies, 3 runs (71 atoms, 3×3×3 k-mesh): from 10 s (bands at 10 k-points) to 25 s (bands at 39 k-points) on 16 vCPUs, summing to 54 s.", "r²SCAN+SOC single point with band energies (71 atoms, 3×3×3 k-mesh, with a search for the band edges over many further k-points): 55 s on 16 vCPUs (AMD EPYC).", "Together these used 38 vCPU-minutes."]}}